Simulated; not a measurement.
{"formula": "LaGaGe", "space_group": "Cc", "property": "orbital make-up of the electronic states", "method": {"name": "r²SCAN, with Löwdin's projections of the states", "program": "our DFT code", "known_error": "In our tests on 61 crystals, our DFT code and VASP agreed within 0.05 eV on a centre and 1 point on a share nine times in ten, but another choice of orbitals often changes a share by 10 to 60% of itself, and typically moves a centre by 0.1 eV, or by 0.3 for an early metal's d and 0.7 for a metal's p."}, "notes": ["Our DFT code projects the states on free atoms' orbitals, made orthogonal by Löwdin's method, and our own script averages over energy, so counts and shares are approximate.", "A shell's centre is the mean energy of the middle 80% of its filled states, over all its element's atoms, and its marks are the means around their 10% and 90% points. Its count includes its share of the bonds, so a formally empty shell has one too.", "Energies are from the Fermi level, and states are counted down to −12 eV, or −17 for La 5d, Ga 4s, Ga 4p, Ge 4s and Ge 4p. A shell may have gaps between its marks, so its centre is a mean and needn't be a level. Weight in a distant band can pull a mark far out, and the centre too.", "Densities of states are of both spins, and are converged to about 5%, except beside narrow peaks and in dips. Those at the Fermi level are averaged over about 0.1 eV, so beside a steep edge they take in its tail.", "The rest of the states lies in shells that aren't named, such as most elements' outer s, or in no orbital, as between the atoms. Most metals' empty p shells aren't projected on, so their neighbours' counts and shares take in part of that weight.", "The d shell of La is wide enough to take in part of the neighbours' states, so its weight in the filled states and at the Fermi level can be too high.", "The f shell of La is empty in the free atom, so its count is mixed in from other states, and its weight in the filled states and at the Fermi level depends much on the projection."], "structure": {"cell": {"a": 6.216, "b": 6.202, "c": 7.902, "beta": 112.73}, "sites": [["La", "4a", 0, 0.1209, 0], ["Ga", "4a", 0.1037, 0.3998, 0.6653], ["Ge", "4a", 0.3995, 0.1149, 0.831]], "relaxed_in": "r²SCAN", "starting_structure": "a calculated one from the Alexandria database"}, "values": {"filled_shells": {"La 5d": {"electrons_per_atom": 2.2, "centre_eV": -2.3, "lower_mark_eV": -7.7, "upper_mark_eV": -0.5}, "La 4f": {"electrons_per_atom": 0.1, "centre_eV": -1.79, "lower_mark_eV": -5.6, "upper_mark_eV": -0.3}, "Ga 4s": {"electrons_per_atom": 1.0, "centre_eV": -7.15, "lower_mark_eV": -10.3, "upper_mark_eV": -3.3}, "Ga 4p": {"electrons_per_atom": 2.1, "centre_eV": -3.27, "lower_mark_eV": -9.0, "upper_mark_eV": -0.9}, "Ge 4s": {"electrons_per_atom": 1.2, "centre_eV": -9.17, "lower_mark_eV": -10.5, "upper_mark_eV": -4.8}, "Ge 4p": {"electrons_per_atom": 2.8, "centre_eV": -3.14, "lower_mark_eV": -6.7, "upper_mark_eV": -1.4}}, "states_at_the_fermi_level_per_eV_per_atom": 0.2, "mean_states_per_eV_per_atom_in_ranges_from_the_fermi_level": {"−1.5 to 0 eV": 0.43, "−0.3 to 0 eV": 0.24, "0 to 0.3 eV": 0.25, "0 to 1.5 eV": 0.6}, "shares_at_the_fermi_level_percent": {"La 5d": 45, "Ga 4p": 15, "Ge 4p": 13, "La 4f": 9, "Ga 4s": 8, "Ge 4s": 6, "the rest": 4}, "states_at_the_fermi_level_per_eV_per_atom_of_its_element": {"La 5d": 0.26, "La 4f": 0.052, "Ga 4s": 0.046, "Ga 4p": 0.091, "Ge 4s": 0.036, "Ge 4p": 0.079}}, "ground_state": {"method": "r²SCAN", "program": "our DFT code", "energy_above_hull_meV_per_atom": 8, "magnetic_order": "none"}, "notes_on_the_results": {"notes": ["Within 1.5 eV of the Fermi level the density of states, per eV and atom and averaged over about 0.1 eV, is highest (1.18) at +1.45 eV. Within 1.5 eV of the Fermi level it is lowest (0.15) at −0.05 eV.", "The remaining notes are on the crystal's structure and ground state.", "The crystal lies 8 meV per atom above another structure of this formula, one from Alexandria in space group P3m1."]}, "run_times": {"this_property": ["Our DFT code, r²SCAN single point with density of states (6 atoms, 405 k-points, 2,304-point k-mesh for the density of states): 75 s on 16 vCPUs (Intel Xeon)."]}}